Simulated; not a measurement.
{"formula": "In7AlSb8", "space_group": "F-43m", "property": "a calculation that gave no result", "of": {"calculation": "a search for hops in a learned potential", "settings": {"ion": "Sb", "by": "interstitial"}}, "method": {"name": "a search for hops in a learned potential, for the crystal as relaxed in r²SCAN+rVV10", "program": "UPET 0.3.1, and the DFT code"}, "notes": ["The remaining notes are on the crystal's structure and ground state.", "The ground state's two gaps alone don't show whether spin–orbit coupling has inverted the bands.", "With spin–orbit coupling a gap in r²SCAN+rVV10 is usually too narrow, unless the bands are inverted, so it needn't be nearer the real one than the gap without."], "caution": "The crystal's structure or ground state is in some doubt; see the notes after the results.", "structure": {"cell": {"a": 12.947}, "sites": [["In", "4a", 0, 0, 0], ["In", "24g", 0.0008, 0.25, 0.25], ["Al", "4b", 0.5, 0.5, 0.5], ["Sb", "16e", 0.3792, 0.3792, 0.3792], ["Sb", "16e", 0.875, 0.875, 0.875]], "relaxed_in": "r²SCAN+rVV10", "starting_structure": "an ordered model of a disordered alloy, made by putting other elements into a structure from the Materials Project or the Crystallography Open Database and relaxing it with the learned potential PET-OMat"}, "ground_state": {"method": "r²SCAN+rVV10", "program": "dft", "energy_above_hull_meV_per_atom": 5, "magnetic_order": "none"}, "notes_on_the_results": {"notes": ["No barrier is given for interstitial Sb, since the learned potential PET-MAD lets the extra Sb bond to another, as a neutral atom would and an ion wouldn't, so it may have missed the ion's own hops. So DFT had no sound path to calculate. The search ran in the learned potential PET-MAD, in a supercell of 64 atoms that repeats every 12.9 Å, with the crystal's lattice held. The interstitial and its saddles were then relaxed again in a cell of 256 atoms (22.4 Å), whose energies are given. The potential has no notion of charge. The interstitial can rest in several forms. Form A is a pair of Sb atoms 2.77 Å apart that share one Sb1 site. Form B, which is 0.15 eV higher, is at (0.10, 0.10, 0.54), with 1 Al at 2.55 Å and 2 Sb at 2.74 to 3.06 Å. Form C, which is 0.22 eV higher, is a pair of Sb atoms 2.78 Å apart that share one Sb1 site. Form D, which is 0.21 eV higher, is at (0.25, 0.25, 0.75), with 4 Sb at 2.94 Å and 6 In at 3.34 Å. Energies are counted from the interstitial's lowest form. The interstitial's lowest hops are one from form B to form B, of 1.03 Å along ⟨110⟩, with its saddle at 0.17 eV; one from form A to form B, in which 2 atoms move together, by 1.60 and 1.53 Å, at 0.27 eV; one from form A to form A, in which 3 atoms move together, by 2.10, 1.50 and 1.50 Å, at 0.45 eV; one from form A to form A, in which 3 atoms move together, by 2.25, 1.50 and 1.50 Å, at 0.45 eV; one from form A to form A, in which 3 atoms move together, by 2.28, 1.50 and 1.50 Å, at 0.46 eV. Of 30 candidate hops, 16 were followed to a saddle, and 5 of those proved to be several hops in a row. As the potential relaxes them, without DFT, the hops that it followed to a saddle cross the crystal in all three directions at 0.45 eV. That figure doesn't count as a value. Every barrier, place, length and energy here, but the perfect crystal's, comes from structures that the learned potential relaxed and DFT didn't. In the supercell the potential has 0.43 eV for the saddle that limits its own easiest path, and on the same structures, with no atom moved, a second potential, PET-OMat, has 0.46 eV.", "In hindsight, the atoms don't move in step in the hops whose moves are 2.25, 1.50 and 1.50 Å; and 2.28, 1.50 and 1.50 Å, though they're said to move together. At the top of each path, at least one of them has under a third of the fastest one's pace, for the length of its move.", "The remaining notes are on the crystal's structure and ground state.", "In r²SCAN+rVV10, a gap as narrow as this crystal's is often half the real one, or less."]}, "run_times": {"this_calculation": ["The learned potential PET-MAD, relaxations and nudged elastic bands for an interstitial's hops (65 atoms, at least 16 paths, minima and saddles relaxed again with 257 atoms): 38 min on 16 vCPUs (AMD EPYC)."]}}